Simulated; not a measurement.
{"material": "amorphous SiO₂/largely crystalline HfO₂ with an oxide layer of 75% Ge and 25% B", "family": "dipole layers between amorphous silica and largely crystalline hafnia", "design": {"dopant": "Ge", "codopant": "B", "share": 25}, "added_cations_1e14_per_cm2": {"B": 1.81, "Ge": 5.44}, "method": "Learned potentials made this structure. NEP89 quenched the two films, and PET-MAD relaxed them, and then, with every mass set to 25 u, melted the middle of the stack at 5000 K, held it at 3200 K for 4.5 ps, cooled it to 1400 K in 9 ps and then to 100 K, and relaxed it. r²SCAN at 500 eV (PAW, Γ point, dipole correction) then relaxed it for up to 12 steps, towards 0.12 eV/Å. Atoms tagged 0 stayed where the potentials put them, and those tagged 2 moved as one body. The undoped stacks' and crystalline oxides' values were calculated beforehand in the DFT code, with the same PAW files. A threshold shift is the vacuum step of a blank, which is the same stack with a layer of HfO₂, less this stack's.", "check_against_measurements": "This method missed its check: for six elements, differences between mean shifts were 0.32 V off, where 0.25 was allowed and predicting no change gives 0.44. That supports a large change's direction, and not its size. The other quantities are unchecked. No measured shift was compared for B. No measured shift was compared for Ge.", "limits": "There is no silicon channel, gate metal or fixed charge, and the layer was put at the interface by hand. The potentials have no explicit long-range electrostatics. PET-MAD's energies favour large dipoles more than r²SCAN's do, so it probably exaggerates differences between layers. The slab's free faces can set its gap. The melt's height is fixed by an assumed volume for each oxide, which the added thickness mostly repeats.", "note": "This is one small glass. Its step scatters from glass to glass by 0.6 to 1.2 V, depending on the layer, so only the mean of many is a prediction. A state's shares are as the DFT code divides it among the atoms, and another division would give other shares.", "zero_of_the_shifts": "The blank only adds HfO₂ to HfO₂, which should shift nothing, yet its vacuum step lies 0.26 ± 0.05 V from that of the stack with no layer, for an unknown cause. So the zero of these shifts is unsure by about that much, and those from the blank were mostly more negative than the measured ones. This layer's mean shift is negative from the blank and positive from the stack with no layer, so the calculation doesn't show which way it moves a threshold.", "threshold_shift_of_all_cells_V": {"mean": -0.161, "standard_error": 0.087, "cells": 124, "mean_from_the_stack_with_no_layer": 0.099}, "r2SCAN": {"vacuum_step_hafnia_less_silica_eV": -3.961, "slab_gap_eV": 1.832, "highest_filled_state_shares": {"Si": 0.04, "O": 0.96, "Hf": 0.0, "Ge": 0.0, "B": 0.0}, "lowest_empty_state_shares": {"Si": 0.0, "O": 0.48, "Hf": 0.37, "Ge": 0.15, "B": 0.0}, "threshold_shift_V": 2.569, "largest_force_left_eV_per_angstrom": 0.066, "dopants": {"B": {"effective_coordination_number": 2.9, "oxygen_bond_angstrom": 1.367, "share_of_its_oxygens_on_Si": 0.0, "share_of_its_oxygens_on_Hf": 1.0}, "Ge": {"effective_coordination_number": 3.9, "oxygen_bond_angstrom": 1.754, "share_of_its_oxygens_on_Si": 0.19, "share_of_its_oxygens_on_Hf": 0.67}}, "Si_O_Si_bridges": 46, "oxygens_on_one_Si": 5, "O_O_bonds": 0}, "structure_from_the_learned_potentials": {"cell_angstrom": [10.5, 10.5, 29.0], "elements": "Si O O O O O O O O O Si Si O Si O O O O O Si O O Si Si Si O O Si O O O O O Si Si Si Si O O O Si O Si O O Si O Si O O O O O O O Si Si O O Si O Si Si O O Si O O O O O Si Hf Hf O Hf Hf O O O Hf O Hf O O O O O O O O O O O Hf Hf O O O O O O O O O O O Hf O O O Hf O Hf Hf O Hf O O Hf O Hf Hf O O Hf O O Hf O O Hf Hf O Hf O O O Hf O Hf O O Hf Ge O O Ge B O Ge O Ge O O O O O O O O O O Ge Ge O B", "tags": "01001000000011111010000110011010001111010101011010101011001001100001111011121212221222222221112211222112122112121211121212221112211121211112122111111111111111111111111", "positions_angstrom": [[1.001, 0.464, 6.242], [0.727, 9.191, 10.048], [0.733, 9.462, 5.615], [10.414, 1.648, 5.9], [0.396, 6.294, 9.764], [9.079, 9.995, 8.579], [3.467, 5.588, 7.454], [7.79, 6.24, 5.254], [2.524, 7.428, 5.629], [0.857, 7.606, 7.567], [3.625, 1.691, 6.706], [9.263, 5.832, 5.836], [0.602, 1.893, 12.8], [3.893, 9.485, 12.797], [6.08, 2.122, 12.428], [7.739, 4.096, 12.179], [6.845, 7.017, 11.663], [1.061, 4.887, 7.803], [0.097, 9.303, 12.704], [0.24, 6.236, 8.196], [2.949, 3.075, 7.192], [9.174, 3.035, 7.933], [0.988, 7.881, 5.964], [8.861, 4.678, 11.175], [2.661, 3.682, 10.986], [4.939, 6.402, 5.306], [7.831, 2.153, 5.876], [0.336, 2.151, 11.206], [9.719, 5.861, 11.877], [4.55, 7.909, 7.386], [4.634, 1.368, 10.366], [6.599, 3.22, 7.933], [0.977, 0.293, 7.848], [2.572, 4.368, 8.066], [7.496, 2.514, 11.842], [0.05, 10.373, 9.147], [0.743, 6.028, 11.311], [7.326, 9.108, 10.438], [10.41, 6.859, 5.244], [5.159, 8.651, 12.231], [3.802, 6.824, 6.421], [7.628, 2.381, 10.21], [9.294, 2.764, 6.31], [8.216, 4.81, 9.676], [5.089, 1.95, 6.038], [5.919, 8.262, 10.768], [3.133, 4.283, 9.573], [7.906, 3.385, 8.911], [1.793, 2.389, 10.572], [3.947, 0.714, 7.939], [4.203, 0.573, 12.985], [9.305, 6.053, 7.461], [10.24, 1.0, 10.266], [6.349, 5.993, 7.416], [1.745, 4.824, 11.685], [4.611, 1.757, 11.93], [7.565, 9.588, 8.91], [6.233, 4.165, 5.479], [1.464, 7.33, 11.86], [6.339, 5.727, 5.809], [6.504, 0.295, 8.684], [4.941, 0.276, 9.184], [1.175, 8.897, 11.578], [2.498, 0.951, 5.794], [7.126, 8.416, 7.891], [6.422, 2.822, 6.346], [9.533, 4.225, 5.584], [9.973, 3.495, 10.99], [5.639, 7.06, 9.667], [3.773, 3.154, 12.021], [4.798, 9.336, 9.884], [5.906, 7.376, 8.121], [1.718, 3.299, 19.619], [9.094, 2.845, 19.61], [4.012, 3.119, 15.184], [8.763, 7.093, 23.327], [5.134, 8.206, 19.653], [1.759, 8.348, 21.743], [3.29, 7.17, 19.305], [1.763, 0.373, 21.938], [3.512, 9.76, 22.227], [5.262, 8.348, 21.745], [7.493, 5.508, 18.452], [0.015, 5.944, 23.751], [3.512, 3.137, 23.698], [8.762, 5.621, 21.941], [0.012, 8.383, 23.7], [5.26, 3.097, 21.742], [7.008, 3.136, 23.697], [7.012, 8.386, 23.702], [3.513, 0.697, 23.751], [8.956, 0.788, 18.84], [5.137, 4.077, 17.82], [9.779, 0.513, 14.983], [3.512, 4.508, 22.226], [0.012, 9.758, 22.229], [0.835, 7.526, 18.05], [3.537, 8.629, 14.192], [0.013, 3.135, 23.696], [7.011, 0.696, 23.756], [1.763, 3.098, 21.742], [8.533, 6.99, 19.126], [10.479, 4.274, 20.121], [3.513, 5.946, 23.754], [3.775, 6.623, 16.36], [8.761, 8.348, 21.745], [5.264, 0.372, 21.937], [0.179, 3.854, 16.589], [5.686, 6.428, 18.996], [5.261, 5.622, 21.938], [3.582, 4.426, 20.054], [7.012, 9.759, 22.231], [1.677, 2.938, 15.646], [1.764, 7.093, 23.325], [5.14, 3.097, 19.636], [7.11, 6.011, 16.642], [9.731, 9.159, 14.426], [8.761, 0.372, 21.942], [9.612, 3.282, 15.022], [5.263, 1.844, 23.325], [8.162, 5.999, 14.078], [8.762, 1.844, 23.326], [5.262, 7.094, 23.327], [7.01, 5.947, 23.751], [3.531, 9.583, 20.044], [5.484, 2.498, 16.339], [6.832, 9.364, 20.097], [0.013, 0.696, 23.752], [1.763, 1.845, 23.325], [10.451, 9.477, 19.999], [3.31, 1.931, 19.673], [3.727, 0.505, 18.374], [7.011, 4.509, 22.226], [0.318, 1.714, 20.352], [0.013, 4.509, 22.226], [5.53, 1.581, 18.414], [7.082, 3.937, 19.957], [1.688, 10.285, 18.359], [8.548, 8.937, 19.26], [1.765, 5.623, 21.935], [1.744, 8.467, 19.497], [3.508, 8.387, 23.697], [8.761, 3.098, 21.743], [3.714, 5.593, 18.066], [9.76, 1.922, 13.948], [8.824, 3.958, 17.949], [5.042, 9.416, 17.95], [0.236, 0.681, 18.93], [0.328, 7.13, 16.795], [5.653, 6.374, 14.2], [6.957, 5.285, 15.09], [7.872, 9.199, 17.419], [4.555, 7.527, 15.103], [0.479, 2.368, 18.09], [7.914, 8.722, 13.867], [8.531, 1.626, 12.714], [2.059, 4.484, 17.965], [6.249, 0.712, 15.953], [0.035, 8.1, 15.881], [5.917, 8.461, 15.6], [6.713, 3.614, 15.286], [2.589, 9.587, 11.868], [3.373, 1.543, 16.719], [6.375, 9.681, 16.711], [7.202, 7.263, 13.28], [0.12, 5.821, 16.511], [2.935, 2.552, 15.783]]}, "structure_after_r2SCAN": {"cell_angstrom": [10.5, 10.5, 29.0], "elements": "Si O O O O O O O O O Si Si O Si O O O O O Si O O Si Si Si O O Si O O O O O Si Si Si Si O O O Si O Si O O Si O Si O O O O O O O Si Si O O Si O Si Si O O Si O O O O O Si Hf Hf O Hf Hf O O O Hf O Hf O O O O O O O O O O O Hf Hf O O O O O O O O O O O Hf O O O Hf O Hf Hf O Hf O O Hf O Hf Hf O O Hf O O Hf O O Hf Hf O Hf O O O Hf O Hf O O Hf Ge O O Ge B O Ge O Ge O O O O O O O O O O Ge Ge O B", "tags": "01001000000011111010000110011010001111010101011010101011001001100001111011121212221222222221112211222112122112121211121212221112211121211112122111111111111111111111111", "positions_angstrom": [[1.001, 0.464, 6.242], [0.655, 9.192, 10.026], [0.733, 9.462, 5.615], [10.414, 1.648, 5.9], [0.363, 6.324, 9.772], [9.079, 9.995, 8.579], [3.467, 5.588, 7.454], [7.79, 6.24, 5.254], [2.524, 7.428, 5.629], [0.857, 7.606, 7.567], [3.625, 1.691, 6.706], [9.263, 5.832, 5.836], [0.527, 2.102, 12.812], [3.851, 9.583, 12.681], [6.025, 2.16, 12.427], [7.694, 4.136, 12.179], [6.804, 7.063, 11.657], [1.061, 4.887, 7.803], [0.164, 9.584, 12.688], [0.24, 6.236, 8.196], [2.949, 3.075, 7.192], [9.174, 3.035, 7.933], [0.988, 7.881, 5.964], [8.794, 4.72, 11.148], [2.62, 3.783, 10.998], [4.939, 6.402, 5.306], [7.831, 2.153, 5.876], [0.3, 2.23, 11.184], [9.633, 5.896, 11.875], [4.55, 7.909, 7.386], [4.624, 1.433, 10.331], [6.599, 3.22, 7.933], [0.977, 0.293, 7.848], [2.572, 4.368, 8.066], [7.436, 2.559, 11.832], [0.036, 10.402, 9.132], [0.659, 6.094, 11.327], [7.326, 9.129, 10.444], [10.41, 6.859, 5.244], [5.19, 8.764, 12.252], [3.802, 6.824, 6.421], [7.61, 2.39, 10.218], [9.294, 2.764, 6.31], [8.147, 4.832, 9.66], [5.089, 1.95, 6.038], [5.892, 8.321, 10.746], [3.114, 4.336, 9.583], [7.906, 3.385, 8.911], [1.769, 2.472, 10.601], [3.947, 0.714, 7.939], [4.073, 0.672, 12.917], [9.305, 6.053, 7.461], [10.252, 1.036, 10.268], [6.349, 5.993, 7.416], [1.706, 4.923, 11.707], [4.559, 1.846, 11.88], [7.565, 9.588, 8.91], [6.233, 4.165, 5.479], [1.276, 7.419, 11.951], [6.339, 5.727, 5.809], [6.504, 0.295, 8.684], [4.942, 0.312, 9.173], [1.139, 8.976, 11.544], [2.498, 0.951, 5.794], [7.126, 8.416, 7.891], [6.422, 2.822, 6.346], [9.533, 4.225, 5.584], [9.923, 3.555, 10.937], [5.607, 7.103, 9.673], [3.751, 3.251, 12.012], [4.793, 9.391, 9.913], [5.906, 7.376, 8.121], [1.44, 3.724, 19.559], [8.8, 3.278, 19.559], [3.84, 3.465, 15.104], [8.47, 7.531, 23.28], [4.854, 8.635, 19.592], [1.466, 8.786, 21.696], [3.015, 7.615, 19.248], [1.47, 0.811, 21.89], [3.219, 10.198, 22.179], [4.969, 8.786, 21.698], [7.238, 5.943, 18.43], [-0.278, 6.382, 23.704], [3.219, 3.575, 23.651], [8.469, 6.059, 21.894], [-0.281, 8.821, 23.652], [4.967, 3.535, 21.694], [6.715, 3.574, 23.65], [6.718, 8.824, 23.655], [3.22, 1.135, 23.704], [8.68, 1.226, 18.767], [4.849, 4.464, 17.794], [9.739, 0.807, 15.022], [3.219, 4.946, 22.179], [-0.281, 10.196, 22.182], [0.528, 7.936, 18.043], [3.381, 8.77, 14.066], [-0.28, 3.573, 23.649], [6.718, 1.134, 23.709], [1.47, 3.536, 21.694], [8.246, 7.432, 19.129], [10.195, 4.693, 20.078], [3.22, 6.384, 23.707], [3.617, 6.939, 16.32], [8.468, 8.786, 21.698], [4.971, 0.81, 21.89], [-0.059, 4.248, 16.497], [5.411, 6.85, 18.962], [4.968, 6.06, 21.891], [3.299, 4.848, 20.032], [6.719, 10.196, 22.184], [1.497, 3.407, 15.6], [1.471, 7.531, 23.278], [4.851, 3.503, 19.585], [6.879, 6.414, 16.625], [9.672, 9.492, 14.327], [8.468, 0.81, 21.895], [9.433, 3.568, 14.955], [4.97, 2.281, 23.278], [8.081, 6.24, 14.112], [8.469, 2.282, 23.279], [4.968, 7.531, 23.28], [6.717, 6.385, 23.704], [3.256, 10.02, 19.996], [5.267, 2.866, 16.318], [6.547, 9.805, 20.058], [-0.28, 1.134, 23.705], [1.47, 2.283, 23.278], [10.177, 9.925, 19.971], [3.025, 2.355, 19.594], [3.46, 0.915, 18.299], [6.718, 4.947, 22.179], [0.036, 2.142, 20.288], [-0.28, 4.947, 22.179], [5.267, 1.966, 18.409], [6.798, 4.366, 19.926], [1.409, 10.71, 18.307], [8.271, 9.376, 19.227], [1.472, 6.061, 21.888], [1.457, 8.902, 19.442], [3.215, 8.825, 23.65], [8.468, 3.536, 21.696], [3.454, 6.008, 18.041], [9.674, 2.172, 13.929], [8.559, 4.385, 17.919], [4.758, 9.798, 17.869], [-0.042, 1.122, 18.848], [0.102, 7.518, 16.758], [5.543, 6.603, 14.189], [6.822, 5.603, 15.096], [7.588, 9.576, 17.404], [4.422, 7.757, 15.013], [0.232, 2.784, 18.022], [7.862, 8.953, 13.818], [8.46, 1.694, 12.752], [1.794, 4.907, 17.931], [5.984, 1.073, 15.936], [-0.064, 8.475, 15.815], [5.715, 8.8, 15.504], [6.59, 3.944, 15.396], [2.618, 9.57, 11.668], [3.122, 1.938, 16.658], [6.111, 10.016, 16.627], [7.173, 7.491, 13.224], [-0.144, 6.212, 16.499], [2.736, 2.958, 15.705]]}, "run_times": ["melt and quench of 2 cells with the learned potential PET-MAD, 64 runs (167 atoms): 2,628 to 5,734 s each on 4 vCPUs (AMD EPYC, Intel Xeon).", "r²SCAN relaxation, 127 runs (167 atoms): 89 to 947 s each on 16 vCPUs (AMD EPYC, Intel Xeon).", "HSE06 single point, 4 runs (167 atoms): 550 to 1,149 s each on 16 vCPUs (AMD EPYC, Intel Xeon)."]}